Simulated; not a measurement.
{"material": "amorphous SiO₂/largely crystalline HfO₂ with an oxide layer of 75% Nb and 25% Zr", "family": "dipole layers between amorphous silica and largely crystalline hafnia", "design": {"dopant": "Nb", "codopant": "Zr", "share": 25}, "added_cations_1e14_per_cm2": {"Nb": 5.44, "Zr": 1.81}, "method": "Learned potentials made this structure. NEP89 quenched the two films, and PET-MAD relaxed them, and then, with every mass set to 25 u, melted the middle of the stack at 5000 K, held it at 3200 K for 4.5 ps, cooled it to 1400 K in 9 ps and then to 100 K, and relaxed it. r²SCAN at 500 eV (PAW, Γ point, dipole correction) then relaxed it for up to 12 steps, towards 0.12 eV/Å. Atoms tagged 0 stayed where the potentials put them, and those tagged 2 moved as one body. The undoped stacks' and crystalline oxides' values were calculated beforehand in the DFT code, with the same PAW files. A threshold shift is the vacuum step of a blank, which is the same stack with a layer of HfO₂, less this stack's.", "check_against_measurements": "This method missed its check: for six elements, differences between mean shifts were 0.32 V off, where 0.25 was allowed and predicting no change gives 0.44. That supports a large change's direction, and not its size. The other quantities are unchecked. No measured shift was compared for Nb. No measured shift was compared for Zr.", "limits": "There is no silicon channel, gate metal or fixed charge, and the layer was put at the interface by hand. The potentials have no explicit long-range electrostatics. PET-MAD's energies favour large dipoles more than r²SCAN's do, so it probably exaggerates differences between layers. The slab's free faces can set its gap. The melt's height is fixed by an assumed volume for each oxide, which the added thickness mostly repeats.", "note": "This is one small glass. Its step scatters from glass to glass by 0.6 to 1.2 V, depending on the layer, so only the mean of many is a prediction. A state's shares are as the DFT code divides it among the atoms, and another division would give other shares.", "zero_of_the_shifts": "The blank only adds HfO₂ to HfO₂, which should shift nothing, yet its vacuum step lies 0.26 ± 0.05 V from that of the stack with no layer, for an unknown cause. So the zero of these shifts is unsure by about that much, and those from the blank were mostly more negative than the measured ones. This layer's mean shift is negative from the blank and positive from the stack with no layer, so the calculation doesn't show which way it moves a threshold.", "threshold_shift_of_all_cells_V": {"mean": -0.156, "standard_error": 0.06, "cells": 126, "mean_from_the_stack_with_no_layer": 0.112}, "r2SCAN": {"vacuum_step_hafnia_less_silica_eV": -0.186, "slab_gap_eV": 3.25, "highest_filled_state_shares": {"O": 0.95, "Si": 0.0, "Hf": 0.04, "Nb": 0.0, "Zr": 0.0}, "lowest_empty_state_shares": {"O": 0.3, "Si": 0.01, "Hf": 0.01, "Nb": 0.67, "Zr": 0.0}, "threshold_shift_V": -1.209, "largest_force_left_eV_per_angstrom": 0.876, "dopants": {"Nb": {"effective_coordination_number": 4.29, "oxygen_bond_angstrom": 1.895, "share_of_its_oxygens_on_Si": 0.18, "share_of_its_oxygens_on_Hf": 0.59}, "Zr": {"effective_coordination_number": 5.14, "oxygen_bond_angstrom": 2.079, "share_of_its_oxygens_on_Si": 0.0, "share_of_its_oxygens_on_Hf": 1.0}}, "Si_O_Si_bridges": 44, "oxygens_on_one_Si": 7, "O_O_bonds": 0}, "structure_from_the_learned_potentials": {"cell_angstrom": [10.5, 10.5, 30.0], "elements": "O O Si O Si O O O O O Si Si O O O O O O O Si O O Si O O O O O Si O O O O Si O Si O Si O O Si O O O Si O O O Si O Si Si Si Si Si O O O O O O O O O Si Si Si Si O Si O Si O O O Hf O O O O O O O Hf Hf O O O O O Hf Hf O O O O O O Hf Hf O O Hf O Hf O O Hf Hf O Hf Hf O O Hf O Hf O O Hf O O O O O O Hf O Hf O O Hf O O O Hf O Hf Hf O O Hf Hf O O Nb Zr O O Nb O O Nb Zr Nb O Nb O O O O O O O O O O O O Nb O", "tags": "111011001000011111000100110010101011101010011011010000000011000001111111212212121112222111212211112111111221122112221222212122221122111211222112111111111111111111111111111", "positions_angstrom": [[1.181, 2.339, 12.86], [10.292, 4.159, 9.766], [1.302, 0.695, 9.488], [2.556, 7.418, 8.897], [10.104, 4.397, 11.37], [6.604, 2.394, 12.708], [2.048, 0.667, 8.07], [3.734, 3.728, 6.137], [1.281, 9.632, 10.007], [0.396, 8.59, 7.853], [4.088, 7.032, 8.547], [5.14, 9.681, 7.018], [4.251, 5.845, 7.459], [8.995, 1.51, 13.728], [2.058, 10.367, 12.658], [9.099, 5.759, 11.517], [0.113, 7.257, 9.953], [1.828, 7.287, 12.021], [7.866, 5.01, 7.748], [4.957, 4.532, 6.821], [5.914, 10.472, 8.219], [8.381, 10.35, 9.196], [1.022, 4.642, 8.71], [4.654, 8.32, 7.757], [3.811, 2.025, 12.559], [6.238, 9.317, 10.44], [7.579, 8.41, 8.048], [7.849, 2.363, 8.487], [8.209, 2.164, 12.494], [9.134, 9.117, 5.976], [9.122, 3.517, 12.26], [1.551, 3.405, 7.798], [7.252, 4.446, 10.078], [1.189, 8.236, 9.201], [5.365, 0.042, 12.684], [9.434, 7.395, 11.019], [7.247, 8.812, 12.791], [7.139, 3.821, 8.567], [3.66, 5.531, 11.898], [9.204, 5.132, 5.605], [2.11, 5.794, 11.445], [6.347, 9.361, 5.942], [3.873, 10.435, 6.345], [2.062, 5.22, 9.86], [5.896, 9.202, 12.008], [7.524, 7.031, 5.861], [6.298, 5.906, 11.953], [10.352, 1.409, 9.304], [2.306, 0.413, 6.487], [2.152, 1.516, 10.585], [7.704, 5.474, 6.199], [7.001, 9.549, 9.043], [0.225, 5.644, 5.992], [2.143, 3.384, 6.257], [7.676, 8.526, 6.423], [5.615, 3.677, 8.038], [6.231, 4.824, 5.792], [2.024, 1.841, 5.753], [4.915, 6.668, 9.886], [8.317, 1.512, 11.028], [0.423, 7.21, 5.536], [0.58, 5.734, 7.586], [1.295, 9.807, 5.821], [1.266, 4.502, 5.428], [0.193, 8.676, 6.261], [4.853, 6.54, 11.517], [7.488, 5.801, 10.89], [8.745, 1.372, 9.485], [7.927, 7.289, 10.343], [5.249, 1.579, 13.185], [9.282, 7.886, 18.852], [2.343, 1.394, 12.205], [9.205, 6.75, 22.738], [3.48, 5.468, 16.886], [7.456, 9.503, 24.511], [5.708, 8.214, 24.132], [4.02, 10.488, 20.956], [2.21, 4.23, 22.548], [1.979, 8.588, 15.059], [3.96, 1.82, 24.57], [5.614, 0.32, 18.975], [3.971, 2.858, 20.191], [4.449, 7.924, 17.03], [9.212, 2.971, 24.136], [0.457, 0.386, 23.037], [5.714, 4.222, 22.551], [0.461, 1.82, 24.565], [6.762, 1.034, 16.91], [0.379, 0.113, 20.84], [7.325, 5.42, 20.825], [9.206, 8.215, 24.13], [9.234, 9.221, 20.431], [3.953, 9.504, 24.506], [7.457, 7.062, 24.558], [2.273, 0.373, 19.174], [0.908, 0.84, 15.097], [3.988, 5.232, 20.993], [3.88, 10.456, 17.059], [7.457, 5.631, 23.031], [7.474, 1.508, 19.203], [7.364, 0.171, 20.888], [0.57, 5.61, 17.213], [5.774, 9.31, 20.452], [0.578, 0.19, 17.433], [0.282, 1.295, 19.096], [3.955, 7.064, 24.557], [3.957, 4.26, 24.503], [2.226, 4.077, 20.455], [3.882, 1.425, 18.809], [0.453, 9.506, 24.502], [3.956, 5.633, 23.031], [7.596, 6.726, 19.182], [0.586, 8.096, 20.61], [7.462, 1.818, 24.572], [3.958, 0.386, 23.044], [0.459, 4.261, 24.499], [1.148, 8.76, 13.327], [5.711, 9.473, 22.553], [2.208, 6.753, 22.734], [5.712, 2.968, 24.138], [2.21, 1.5, 22.749], [9.184, 2.623, 18.811], [5.707, 6.747, 22.741], [7.487, 8.081, 20.769], [2.205, 9.476, 22.548], [9.21, 4.225, 22.548], [2.21, 2.972, 24.134], [5.711, 1.497, 22.756], [5.76, 9.58, 17.103], [7.397, 2.885, 20.673], [9.208, 1.501, 22.752], [7.459, 0.383, 23.044], [0.537, 5.382, 20.88], [6.484, 8.492, 18.565], [0.516, 2.836, 20.641], [2.206, 8.216, 24.127], [4.038, 8.084, 19.938], [5.676, 4.202, 20.358], [0.457, 5.635, 23.026], [7.462, 4.259, 24.506], [9.202, 9.476, 22.551], [9.262, 3.909, 20.456], [0.413, 6.632, 19.148], [0.458, 7.065, 24.553], [5.547, 5.852, 18.904], [5.733, 2.559, 16.474], [2.301, 9.244, 20.405], [9.763, 8.276, 12.274], [9.903, 9.009, 14.616], [3.944, 6.753, 18.338], [9.361, 3.693, 15.462], [1.956, 8.122, 18.322], [0.226, 2.306, 14.516], [2.024, 9.571, 16.823], [1.927, 4.403, 17.081], [6.496, 4.098, 15.603], [8.123, 5.04, 15.677], [3.999, 2.617, 17.102], [8.311, 6.446, 14.381], [5.216, 1.741, 14.781], [4.783, 8.016, 12.17], [1.79, 3.029, 18.475], [9.025, 0.152, 19.03], [7.065, 8.928, 15.631], [9.237, 5.419, 19.184], [0.949, 4.85, 12.11], [1.48, 3.504, 15.499], [2.332, 5.606, 19.069], [6.149, 3.039, 18.448], [8.246, 8.364, 14.328], [7.851, 5.988, 17.166]]}, "structure_after_r2SCAN": {"cell_angstrom": [10.5, 10.5, 30.0], "elements": "O O Si O Si O O O O O Si Si O O O O O O O Si O O Si O O O O O Si O O O O Si O Si O Si O O Si O O O Si O O O Si O Si Si Si Si Si O O O O O O O O O Si Si Si Si O Si O Si O O O Hf O O O O O O O Hf Hf O O O O O Hf Hf O O O O O O Hf Hf O O Hf O Hf O O Hf Hf O Hf Hf O O Hf O Hf O O Hf O O O O O O Hf O Hf O O Hf O O O Hf O Hf Hf O O Hf Hf O O Nb Zr O O Nb O O Nb Zr Nb O Nb O O O O O O O O O O O O Nb O", "tags": "111011001000011111000100110010101011101010011011010000000011000001111111212212121112222111212211112111111221122112221222212122221122111211222112111111111111111111111111111", "positions_angstrom": [[1.28, 1.966, 12.954], [10.286, 4.155, 9.737], [1.322, 0.679, 9.51], [2.556, 7.418, 8.897], [10.134, 4.3, 11.361], [6.625, 2.37, 12.797], [2.048, 0.667, 8.07], [3.734, 3.728, 6.137], [1.255, 9.62, 10.009], [0.396, 8.59, 7.853], [4.088, 7.032, 8.547], [5.14, 9.681, 7.018], [4.251, 5.845, 7.459], [8.925, 1.284, 13.607], [2.367, 10.081, 12.586], [9.155, 5.68, 11.551], [0.134, 7.228, 9.93], [1.782, 7.12, 12.022], [7.866, 5.01, 7.748], [4.957, 4.532, 6.821], [5.914, 10.472, 8.219], [8.394, 10.35, 9.119], [1.022, 4.642, 8.71], [4.654, 8.32, 7.757], [3.927, 1.827, 12.609], [6.344, 9.183, 10.444], [7.579, 8.41, 8.048], [7.849, 2.363, 8.487], [8.188, 2.061, 12.443], [9.134, 9.117, 5.976], [9.163, 3.365, 12.192], [1.551, 3.405, 7.798], [7.286, 4.383, 10.085], [1.189, 8.236, 9.201], [5.651, -0.067, 12.598], [9.478, 7.328, 11.013], [7.269, 8.404, 12.843], [7.139, 3.821, 8.567], [3.693, 5.422, 11.876], [9.204, 5.132, 5.605], [2.135, 5.663, 11.451], [6.347, 9.361, 5.942], [3.873, 10.435, 6.345], [2.087, 5.18, 9.836], [6.031, 9.006, 12.028], [7.524, 7.031, 5.861], [6.308, 5.821, 11.922], [10.364, 1.406, 9.38], [2.306, 0.413, 6.487], [2.227, 1.424, 10.613], [7.704, 5.474, 6.199], [7.001, 9.549, 9.043], [0.225, 5.644, 5.992], [2.143, 3.384, 6.257], [7.676, 8.526, 6.423], [5.615, 3.677, 8.038], [6.231, 4.824, 5.792], [2.024, 1.841, 5.753], [4.915, 6.619, 9.864], [8.178, 1.459, 10.96], [0.423, 7.21, 5.536], [0.58, 5.734, 7.586], [1.295, 9.807, 5.821], [1.266, 4.502, 5.428], [0.193, 8.676, 6.261], [4.862, 6.458, 11.495], [7.534, 5.724, 10.908], [8.74, 1.359, 9.465], [7.991, 7.17, 10.305], [5.368, 1.386, 13.227], [9.675, 6.782, 18.873], [2.504, 1.134, 12.207], [9.599, 5.566, 22.72], [3.871, 4.315, 16.868], [7.85, 8.319, 24.494], [6.102, 7.03, 24.114], [4.405, 9.378, 20.881], [2.604, 3.046, 22.53], [2.353, 8.095, 14.962], [4.354, 0.636, 24.553], [6.058, -0.799, 18.991], [4.347, 1.715, 20.227], [4.756, 6.862, 17.041], [9.606, 1.787, 24.118], [0.851, -0.798, 23.02], [6.108, 3.038, 22.534], [0.855, 0.636, 24.547], [7.018, 0.059, 16.859], [0.777, -1.055, 20.815], [7.732, 4.252, 20.801], [9.6, 7.031, 24.112], [9.615, 8.113, 20.42], [4.347, 8.32, 24.488], [7.851, 5.878, 24.541], [2.596, -0.846, 19.137], [0.491, -0.187, 14.524], [4.385, 4.095, 20.968], [4.258, 9.424, 17.131], [7.851, 4.447, 23.014], [7.891, 0.4, 19.206], [7.798, -1.011, 20.855], [1.008, 4.531, 17.206], [6.18, 8.146, 20.439], [1.101, -0.585, 17.239], [0.677, 0.226, 19.066], [4.349, 5.88, 24.54], [4.351, 3.075, 24.486], [2.612, 2.944, 20.447], [4.264, 0.178, 18.977], [0.847, 8.321, 24.485], [4.35, 4.449, 23.014], [7.978, 5.617, 19.171], [0.957, 6.912, 20.647], [7.856, 0.634, 24.555], [4.352, -0.798, 23.026], [0.853, 3.077, 24.482], [1.264, 8.601, 13.452], [6.105, 8.289, 22.536], [2.602, 5.568, 22.716], [6.106, 1.784, 24.121], [2.604, 0.316, 22.732], [9.565, 1.522, 18.788], [6.101, 5.562, 22.724], [7.864, 6.92, 20.763], [2.599, 8.292, 22.53], [9.604, 3.041, 22.531], [2.604, 1.788, 24.116], [6.105, 0.313, 22.739], [6.09, 8.51, 17.135], [7.826, 1.705, 20.72], [9.602, 0.317, 22.734], [7.853, -0.801, 23.027], [0.894, 4.216, 20.831], [6.847, 7.375, 18.559], [0.878, 1.669, 20.657], [2.6, 7.032, 24.11], [4.409, 6.946, 19.923], [6.07, 3.06, 20.368], [0.851, 4.451, 23.008], [7.856, 3.075, 24.489], [9.596, 8.292, 22.534], [9.646, 2.796, 20.43], [0.773, 5.501, 19.121], [0.852, 5.881, 24.536], [5.939, 4.743, 18.878], [6.034, 1.628, 16.603], [2.625, 8.04, 20.401], [9.758, 8.216, 12.277], [10.121, 7.877, 14.712], [4.333, 5.613, 18.328], [9.667, 3.157, 15.355], [2.254, 7.023, 18.333], [0.262, 1.593, 14.474], [2.413, 8.564, 16.906], [2.304, 3.271, 17.124], [6.826, 3.251, 15.862], [8.294, 4.354, 15.588], [4.357, 1.543, 17.344], [8.214, 5.729, 14.215], [5.347, 1.278, 14.818], [4.794, 7.936, 12.134], [2.106, 1.959, 18.546], [9.458, -0.96, 18.97], [7.32, 8.086, 15.598], [9.583, 4.286, 19.092], [1.025, 4.623, 12.079], [1.673, 2.223, 15.676], [2.746, 4.506, 19.071], [6.596, 2.02, 18.545], [8.413, 7.628, 14.2], [8.234, 5.308, 17.073]]}, "run_times": ["melt and quench of 2 cells with the learned potential PET-MAD, 64 runs (171 atoms): 4,089 to 6,558 s each on 4 vCPUs (AMD EPYC).", "r²SCAN relaxation, 128 runs (171 atoms): 105 to 1,025 s each on 16 vCPUs (AMD EPYC, Intel Xeon).", "HSE06 single point, 4 runs (171 atoms): 503 to 756 s each on 16 vCPUs (AMD EPYC)."]}